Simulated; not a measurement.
{"formula": "La2Ti2O7", "space_group": "P2_1", "property": "the electronic and static permittivities, Born charges and optical vibrations at Γ", "method": {"name": "the dielectric response, starting from the crystal as relaxed in r²SCAN+D4", "program": "our DFT code", "run_in": "r²SCAN+D4", "as_run": ["Our DFT code calculated the response to a field by perturbation theory in r²SCAN, and the vibrations at Γ from displacements in r²SCAN+D4, for the relaxed crystal."], "by_quantity": ["birefringence: r²SCAN, of the electrons alone, at long wavelengths; in size", "electronic permittivity: r²SCAN", "refractive index: r²SCAN, of the electrons alone, at long wavelengths"], "in_general": "Perturbation theory gives the electronic permittivity and, except in most magnets, the Born charges. Where it can't take the ground state's functional, another stands in. Harmonic vibrations give the ions' part. Against measurements, r²SCAN's electronic permittivity was typically 5% off (HSE06's 2%), at worst 31% high or 66% low, and the top frequency 3%. Across 120 crystals, r²SCAN's static permittivity was typically 4% off below 20, and 21% above. Our DFT code gives the electrons' response and force constants. A repeat uses VASP. Our own scripts take slopes where runs give only forces or Berry phases, impose symmetry and sum rules, find the modes, and apply Gonze and Lee's formulas."}, "notes": ["Our DFT code calculated the response to a field by perturbation theory in r²SCAN, and the vibrations at Γ from displacements in r²SCAN+D4, for the relaxed crystal."], "values": {"electronic_permittivity": "5.18 (in r²SCAN)", "static_permittivity": 57.3, "refractive_index": "2.277 (in r²SCAN)", "birefringence": "0.109 (in r²SCAN)", "lowest_optical_vibration_at_Γ_in_cm⁻¹": 38, "highest_vibration_at_Γ_without_the_longitudinal_shift_in_cm⁻¹": 800, "highest_vibration_at_Γ_with_the_longitudinal_shift_in_cm⁻¹": 827}, "structure": {"cell": {"a": 7.772, "b": 5.548, "c": 13.031, "beta": 98.6}, "sites": [["La", "2a", 0.1475, 0, 0.0826], ["La", "2a", 0.2265, 0.5881, 0.4023], ["La", "2a", 0.2791, 0.0938, 0.6148], ["La", "2a", 0.3504, 0.5431, 0.8896], ["Ti", "2a", 0.0318, 0.5823, 0.6193], ["Ti", "2a", 0.0776, 0.0526, 0.8228], ["Ti", "2a", 0.417, 0.5485, 0.1738], ["Ti", "2a", 0.4725, 0.0835, 0.3791], ["O", "2a", 0.0329, 0.3272, 0.5175], ["O", "2a", 0.0298, 0.8929, 0.6862], ["O", "2a", 0.0866, 0.7917, 0.9081], ["O", "2a", 0.1032, 0.3829, 0.7268], ["O", "2a", 0.1217, 0.2728, 0.9306], ["O", "2a", 0.1741, 0.63, 0.1953], ["O", "2a", 0.2233, 0.0482, 0.3923], ["O", "2a", 0.2733, 0.6575, 0.5934], ["O", "2a", 0.3274, 0.0186, 0.8085], ["O", "2a", 0.3834, 0.2774, 0.1021], ["O", "2a", 0.4032, 0.763, 0.0609], ["O", "2a", 0.4381, 0.3974, 0.3153], ["O", "2a", 0.4764, 0.3265, 0.5194], ["O", "2a", 0.4894, 0.8889, 0.2702]], "relaxed_in": "r²SCAN+D4", "starting_structure": "a measured one from the Crystallography Open Database"}, "notes_on_the_results": {"notes": ["Electronic permittivity ε∞, with the ions held: 5.30 along b, and from 4.88 to 5.37 in the plane of a and c, with a mean of 5.18. Well below the gap and above the vibrations, the mean gives a refractive index of 2.277, and the birefringence is 0.109.", "Born charges in e, as means over directions, with their range over an element's sites: La +4.11 to +4.50, Ti +5.47 to +5.64, O −3.04 to −2.56.", "Static permittivity, with the ions free and the cell held: 50.4 along b, and from 38.9 to 82.6 in the plane of a and c, with a mean of 57.3. Of the 52.1 that the ions add to the mean, 8.22 comes from the vibration at 188 cm⁻¹ (kinetic energy 50% Ti and 41% O), 5.38 from that at 119 cm⁻¹ (45% Ti and 45% La) and 5.19 from that at 48 cm⁻¹ (78% La and 15% O). The lowest vibration that adds 0.1 or more is at 38 cm⁻¹ (74% La, 16% O and 10% Ti), and adds 4.09. The polar vibrations' mean frequency, weighted by what each adds and taken over inverse squares, is 84 cm⁻¹.", "Optical vibrations at Γ, without the longitudinal shift, run from 38 to 800 cm⁻¹, and number 129. The lowest one's kinetic energy is 74% La, 16% O and 10% Ti, and the highest one's 88% O and 12% Ti. With the field that a long polar wave brings, the highest frequency in any direction is 827 cm⁻¹, and that vibration's kinetic energy is 80% O and 20% Ti."]}, "run_times": {"this_calculation": ["Our DFT code, r²SCAN+D4 finite-difference Γ-point phonons with their ground state (44 atoms, 18 k-points): 14 min on 16 vCPUs (AMD EPYC).", "Our DFT code, r²SCAN DFPT permittivity and Born charges with their ground state (44 atoms, 18 k-points, further k-points of its own for the field's response): 53 s on 16 vCPUs (AMD EPYC).", "Together these used 4.1 vCPU-hours."]}}